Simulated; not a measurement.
{"material": "PtTe₂ on ZnO(000-1)", "family": "contacts to zinc oxide and gallium oxide", "design": {"semiconductor": "ZnO", "face": "(000-1)", "contact": "PtTe2"}, "name": "PtTe₂ on ZnO(000-1)", "semiconductor": "ZnO", "semiconductor_face": "(000-1)", "contact": "PtTe2", "contact_structure": "relaxed from COD 1537197", "contact_space_group": "P-3m1", "spin": "none, so any magnetic order is left out", "terminating_element": null, "segregated_element": null, "method": "Periodic cells of alternating semiconductor and contact, each with two interfaces and its own orientation of the contact, which takes the strain. The learned potential PET-MAD chose each cell's endings and arrangement. Our DFT code then relaxed all but the semiconductor's middle in r²SCAN (PAW, 480 eV). That build's own runs of the bulk crystals set its energies and levels against tables of the crystals' lattices, energies of formation and HSE06 band edges. Those tables and the comparison with measurements were made beforehand, with older builds of our DFT code. The potential searched cell 3 twice, on slabs with 6 and with 12 Å of the contact, and the first structure was kept unless the second was over 0.02 J/m² lower by that potential. A barrier joins r²SCAN's Fermi level to the bulk's HSE06 band edges through the electrostatic potential in that middle, with spin–orbit coupling in the valence edge. It is the named face's, and the interface energy is the mean of that face's and the opposite one's. The interface energy is against the bulk semiconductor and the strained contact, whose strain energy is the learned potential's, at the chemical potentials given, which are in the middle of any range that is left free, and against the pure element for any added atoms. That with no reservoir has each cell at the potentials that favour it least, of those that the two crystals allow. A relaxation has settled once its forces are under 0.12 eV/Å and the next step promises under 0.03 eV, or once they are under 0.35 eV/Å and two steps have gained under 0.03 eV.", "check_against_measurements": {"summary": "This method failed its comparison with measurements on such contacts. Against published electron barriers of 28 contacts on ZnO and β-Ga₂O₃, it was 0.57 eV off (root mean square), and 0.28 eV too low on average. The difference between two contacts was 0.75 eV off, which is worse than the 0.25 eV of predicting none, as it makes barriers vary with the metal far more than measured ones do. Compounds and interface energies are unchecked. That comparison came before the search was made to favour stoichiometric faces, and a rerun of most of its cases was still worse than predicting none. The calculated gaps of ZnO and β-Ga₂O₃ are only 2.50 and 4.19 eV, against a measured 3.35 (as quoted in Allen's thesis, University of Canterbury, 2008) and 4.88 (as quoted by Mock et al., Physical Review B 96, 245205, 2017), so hole barriers are probably too low. So these values are this method's, and aren't known to be a real contact's.", "properties": {}}, "notes": ["on this polar face the barrier is rough, as the potential's slope in the semiconductor's middle is followed in a straight line to the face", "every interface is clean and at 0 K; the search lets the outer 3 to 4 Å of each crystal mix, which for a reactive metal can take up most or all of the contact, as that may be only 11 Å thick", "the search is short and can miss the lowest arrangement, and the barriers have no image lowering or band bending", "the k-mesh is shifted to leave out the zone's centre, so states at a band's very edge aren't sampled; a negative barrier means that the Fermi level lies in the band, and its size is rough", "VASP supplied the band edges' small steps from the k-mesh to the true extrema, and the spin–orbit shift", "in choosing the cells, any more or less O than a stoichiometric face has was priced at whichever end of the semiconductor's range of chemical potentials favours it least", "the search could add or remove outer atoms, so the element that meets the contact needn't be the one that usually ends this face"], "electron_barrier_eV": null, "hole_barrier_eV": null, "hse06_band_gap_eV": 2.5, "interface_energy_J_per_m2": 1.17, "interface_energy_with_no_reservoir_J_per_m2": 1.17, "values_are": "means over the cells", "cells_without_a_result": 0, "barrier_standard_error_eV": null, "barrier_standard_error_is": null, "chemical_potentials_against_the_elements_eV": {"Zn": -1.64, "O": -1.64, "Pt": -0.64, "Te": -0.32}, "cells": [{"contact_face": "(0001)", "contact_strains_percent": [5.9, 5.9], "area_angstrom2": 63.6, "formula": "O63Pt10Te20Zn63", "electron_barrier_eV": null, "hole_barrier_eV": null, "interface_energy_J_per_m2": 1.03, "rough_electron_barrier_at_the_opposite_face_eV": null, "k_mesh": [4, 4, 1], "largest_force_eV_per_angstrom": 0.048, "relaxation_settled": true, "thickest_mixed_layer_angstrom": 0.0, "contact_atoms": 30, "contact_atoms_over_3.6_angstrom_from_the_semiconductors": 20, "structure_from_the_learned_potential": {"lattice_angstrom": [[6.478, 5.61, 0.0], [-8.097, 2.805, 0.0], [-0.914, -0.758, 36.95]], "species": ["Pt", "Pt", "Te", "Te", "Te", "Te", "Zn", "Zn", "Zn", "Zn", "Zn", "Zn", "Zn", "O", "O", "O", "O", "O", "O", "O", "Zn", "Zn", "Zn", "Zn", "Zn", "Zn", "Zn", "O", "O", "O", "O", "O", "O", "O", "Zn", "Zn", "Zn", "Zn", "Zn", "Zn", "Zn", "O", "O", "O", "O", "O", "O", "O", "Zn", "Zn", "Zn", "Zn", "Zn", "Zn", "Zn", "O", "O", "O", "O", "O", "O", "O", "Zn", "Zn", "Zn", "Zn", "Zn", "Zn", "Zn", "O", "O", "O", "O", "O", "O", "O", "Zn", "Zn", "Zn", "Zn", "Zn", "Zn", "Zn", "O", "O", "O", "O", "O", "O", "O", "Zn", "Zn", "Zn", "Zn", "Zn", "Zn", "Zn", "O", "O", "O", "O", "O", "O", "O", "Zn", "Zn", "Zn", "Zn", "Zn", "Zn", "Zn", "O", "O", "O", "O", "O", "O", "O", "Zn", "Zn", "Zn", "Zn", "Zn", "Zn", "Zn", "O", "O", "O", "O", "O", "O", "O", "Te", "Te", "Te", "Te", "Pt", "Pt", "Pt", "Pt", "Te", "Te", "Te", "Te", "Te", "Te", "Te", "Te", "Pt", "Pt", "Pt", "Pt", "Te", "Te", "Te", "Te"], "cartesian_positions_angstrom": [[-0.766, 2.712, -13.388], [2.63, 5.414, -13.417], [5.375, 5.616, -13.361], [-0.093, 5.348, -13.322], [1.953, 2.796, -13.35], [-3.498, 2.472, -13.232], [3.207, 5.626, -10.882], [-1.582, 2.808, -10.866], [1.623, 2.786, -10.747], [6.401, 5.63, -10.798], [0.008, 5.594, -10.722], [-4.778, 2.8, -10.748], [-3.236, 5.653, -10.34], [-6.472, 3.675, -10.215], [0.017, 3.714, -10.088], [-1.593, 6.588, -10.096], [-1.678, 0.964, -10.116], [1.609, 6.556, -10.108], [3.222, 3.779, -10.092], [-3.181, 3.77, -10.082], [-0.007, 3.73, -8.11], [-1.636, 0.949, -8.143], [-6.478, 3.732, -8.182], [1.627, 6.548, -8.126], [-1.581, 6.578, -8.07], [3.207, 3.778, -8.076], [-3.222, 3.719, -8.07], [-4.868, 2.814, -7.528], [-3.235, 5.629, -7.549], [0.014, 5.606, -7.508], [-0.001, 0.033, -7.527], [1.619, 2.783, -7.528], [-1.612, 2.802, -7.483], [3.237, 5.633, -7.489], [-4.865, 2.81, -5.532], [-3.239, 5.616, -5.535], [-1.616, 2.805, -5.5], [0.005, 5.61, -5.515], [0.0, 0.011, -5.53], [1.619, 2.797, -5.531], [3.238, 5.618, -5.504], [-6.478, 3.74, -4.914], [3.237, 3.74, -4.922], [-3.244, 3.748, -4.924], [-1.621, 6.551, -4.926], [-1.616, 0.936, -4.907], [0.008, 3.742, -4.913], [1.617, 6.556, -4.913], [-6.478, 3.74, -2.929], [3.239, 3.74, -2.929], [-3.239, 3.74, -2.929], [-1.619, 6.545, -2.929], [-1.619, 0.935, -2.929], [0.0, 3.74, -2.929], [1.619, 6.545, -2.929], [-4.858, 2.805, -2.296], [-3.239, 5.61, -2.296], [-1.619, 2.805, -2.296], [0.0, 5.61, -2.296], [0.0, 0.0, -2.296], [1.619, 2.805, -2.296], [3.239, 5.61, -2.296], [-4.858, 2.805, -0.316], [-3.239, 5.61, -0.316], [-1.619, 2.805, -0.316], [0.0, 5.61, -0.316], [0.0, 0.0, -0.316], [1.619, 2.805, -0.316], [3.239, 5.61, -0.316], [-6.478, 3.74, 0.316], [3.239, 3.74, 0.316], [-3.239, 3.74, 0.316], [-1.619, 6.545, 0.316], [-1.619, 0.935, 0.316], [0.0, 3.74, 0.316], [1.619, 6.545, 0.316], [-6.478, 3.74, 2.296], [3.239, 3.74, 2.296], [-3.239, 3.74, 2.296], [-1.619, 6.545, 2.296], [-1.619, 0.935, 2.296], [0.0, 3.74, 2.296], [1.619, 6.545, 2.296], [-4.858, 2.805, 2.929], [-3.239, 5.61, 2.929], [-1.619, 2.805, 2.929], [0.0, 5.61, 2.929], [0.0, 0.0, 2.929], [1.619, 2.805, 2.929], [3.239, 5.61, 2.929], [-4.86, 2.803, 4.912], [-3.238, 5.604, 4.912], [-1.624, 2.798, 4.911], [-0.003, 5.605, 4.921], [-0.002, -0.005, 4.911], [1.618, 2.799, 4.922], [3.237, 5.605, 4.92], [-6.48, 3.73, 5.529], [3.243, 3.733, 5.521], [-3.24, 3.735, 5.535], [-1.625, 6.544, 5.529], [-1.616, 0.933, 5.528], [-0.008, 3.732, 5.521], [1.617, 6.547, 5.52], [-3.239, 3.731, 7.518], [-6.489, 3.719, 7.52], [-1.607, 0.923, 7.516], [-1.625, 6.551, 7.519], [-0.016, 3.721, 7.513], [3.253, 3.727, 7.514], [1.613, 6.551, 7.512], [3.238, 5.61, 8.066], [-0.007, 5.6, 8.067], [1.621, 2.794, 8.058], [-1.623, 8.408, 8.162], [-4.853, 2.814, 8.151], [-3.226, 5.588, 8.147], [-1.64, 2.79, 8.156], [1.66, 2.822, 10.054], [3.18, 5.619, 10.06], [-0.006, 5.542, 10.063], [-4.963, 2.772, 10.138], [-3.21, 5.71, 10.135], [-1.545, 2.708, 10.141], [-1.618, 8.402, 10.195], [1.581, 6.538, 10.626], [3.252, 3.755, 10.609], [0.01, 3.697, 10.62], [-1.573, 6.522, 10.733], [-6.49, 3.78, 10.721], [-1.664, 0.881, 10.749], [-3.235, 3.732, 10.874], [-3.196, 3.753, 12.921], [0.851, 2.321, 12.937], [4.138, 5.184, 12.924], [0.016, 6.585, 12.928], [3.265, 2.832, 14.167], [-0.742, 4.242, 14.17], [2.475, 7.01, 14.163], [-1.576, 8.438, 14.224], [1.675, 4.695, 15.365], [-5.62, 3.252, 15.422], [-1.552, 1.921, 15.43], [-2.413, 6.108, 15.415], [0.051, 6.569, 18.14], [4.096, 5.18, 18.143], [-3.182, 3.769, 18.147], [0.867, 2.358, 18.144], [-1.572, 8.445, 19.383], [2.471, 7.05, 19.386], [-4.806, 5.642, 19.382], [-0.766, 4.243, 19.382], [-5.613, 3.299, 20.624], [-1.585, 1.909, 20.657], [-2.376, 6.111, 20.621], [1.667, 4.704, 20.646]]}, "structure_relaxed_in_r2scan": {"lattice_angstrom": [[6.478, 5.61, 0.0], [-8.097, 2.805, 0.0], [-0.95, -0.7, 36.946]], "species": ["Pt", "Pt", "Te", "Te", "Te", "Te", "Zn", "Zn", "Zn", "Zn", "Zn", "Zn", "Zn", "O", "O", "O", "O", "O", "O", "O", "Zn", "Zn", "Zn", "Zn", "Zn", "Zn", "Zn", "O", "O", "O", "O", "O", "O", "O", "Zn", "Zn", "Zn", "Zn", "Zn", "Zn", "Zn", "O", "O", "O", "O", "O", "O", "O", "Zn", "Zn", "Zn", "Zn", "Zn", "Zn", "Zn", "O", "O", "O", "O", "O", "O", "O", "Zn", "Zn", "Zn", "Zn", "Zn", "Zn", "Zn", "O", "O", "O", "O", "O", "O", "O", "Zn", "Zn", "Zn", "Zn", "Zn", "Zn", "Zn", "O", "O", "O", "O", "O", "O", "O", "Zn", "Zn", "Zn", "Zn", "Zn", "Zn", "Zn", "O", "O", "O", "O", "O", "O", "O", "Zn", "Zn", "Zn", "Zn", "Zn", "Zn", "Zn", "O", "O", "O", "O", "O", "O", "O", "Zn", "Zn", "Zn", "Zn", "Zn", "Zn", "Zn", "O", "O", "O", "O", "O", "O", "O", "Te", "Te", "Te", "Te", "Pt", "Pt", "Pt", "Pt", "Te", "Te", "Te", "Te", "Te", "Te", "Te", "Te", "Pt", "Pt", "Pt", "Pt", "Te", "Te", "Te", "Te"], "cartesian_positions_angstrom": [[-0.792, 2.709, -13.364], [2.602, 5.438, -13.389], [5.356, 5.61, -13.36], [-0.11, 5.336, -13.325], [1.927, 2.808, -13.386], [-3.526, 2.486, -13.245], [3.207, 5.628, -10.878], [-1.57, 2.807, -10.875], [1.626, 2.783, -10.771], [6.397, 5.625, -10.83], [0.009, 5.597, -10.728], [-4.77, 2.796, -10.791], [-3.234, 5.648, -10.318], [-6.467, 3.67, -10.225], [0.025, 3.716, -10.083], [-1.59, 6.588, -10.085], [-1.676, 0.96, -10.111], [1.61, 6.557, -10.106], [3.222, 3.777, -10.09], [-3.174, 3.761, -10.082], [-0.004, 3.726, -8.118], [-1.632, 0.947, -8.151], [-6.476, 3.728, -8.208], [1.628, 6.548, -8.137], [-1.574, 6.579, -8.074], [3.203, 3.78, -8.084], [-3.22, 3.711, -8.081], [-4.87, 2.814, -7.526], [-3.234, 5.627, -7.553], [0.016, 5.602, -7.501], [0.005, 0.033, -7.521], [1.622, 2.776, -7.526], [-1.61, 2.8, -7.478], [3.238, 5.632, -7.485], [-4.865, 2.811, -5.535], [-3.238, 5.616, -5.541], [-1.615, 2.805, -5.501], [0.007, 5.61, -5.514], [0.002, 0.012, -5.532], [1.62, 2.795, -5.535], [3.239, 5.618, -5.505], [-6.477, 3.74, -4.912], [3.238, 3.738, -4.924], [-3.243, 3.749, -4.923], [-1.621, 6.55, -4.927], [-1.615, 0.934, -4.906], [0.01, 3.74, -4.913], [1.619, 6.556, -4.912], [-6.478, 3.74, -2.929], [3.239, 3.74, -2.929], [-3.239, 3.74, -2.929], [-1.619, 6.545, -2.929], [-1.619, 0.935, -2.929], [0.0, 3.74, -2.929], [1.619, 6.545, -2.929], [-4.858, 2.805, -2.296], [-3.239, 5.61, -2.296], [-1.619, 2.805, -2.296], [0.0, 5.61, -2.296], [0.0, 0.0, -2.296], [1.619, 2.805, -2.296], [3.239, 5.61, -2.296], [-4.858, 2.805, -0.316], [-3.239, 5.61, -0.316], [-1.619, 2.805, -0.316], [0.0, 5.61, -0.316], [0.0, 0.0, -0.316], [1.619, 2.805, -0.316], [3.239, 5.61, -0.316], [-6.478, 3.74, 0.316], [3.239, 3.74, 0.316], [-3.239, 3.74, 0.316], [-1.619, 6.545, 0.316], [-1.619, 0.935, 0.316], [0.0, 3.74, 0.316], [1.619, 6.545, 0.316], [-6.478, 3.74, 2.296], [3.239, 3.74, 2.296], [-3.239, 3.74, 2.296], [-1.619, 6.545, 2.296], [-1.619, 0.935, 2.296], [0.0, 3.74, 2.296], [1.619, 6.545, 2.296], [-4.858, 2.805, 2.929], [-3.239, 5.61, 2.929], [-1.619, 2.805, 2.929], [0.0, 5.61, 2.929], [0.0, 0.0, 2.929], [1.619, 2.805, 2.929], [3.239, 5.61, 2.929], [-4.86, 2.804, 4.914], [-3.237, 5.603, 4.914], [-1.624, 2.799, 4.912], [-0.003, 5.604, 4.924], [-0.001, -0.005, 4.912], [1.618, 2.799, 4.926], [3.237, 5.605, 4.924], [-6.48, 3.728, 5.528], [3.244, 3.732, 5.518], [-3.239, 3.735, 5.534], [-1.626, 6.544, 5.526], [-1.615, 0.932, 5.525], [-0.009, 3.73, 5.52], [1.617, 6.547, 5.518], [-3.239, 3.729, 7.519], [-6.49, 3.717, 7.52], [-1.606, 0.922, 7.512], [-1.628, 6.551, 7.516], [-0.019, 3.714, 7.515], [3.258, 3.724, 7.514], [1.609, 6.554, 7.513], [3.236, 5.609, 8.06], [-0.012, 5.595, 8.062], [1.624, 2.792, 8.057], [-1.625, 8.405, 8.171], [-4.854, 2.816, 8.152], [-3.222, 5.584, 8.157], [-1.643, 2.782, 8.166], [1.675, 2.824, 10.045], [3.167, 5.624, 10.043], [-0.011, 5.527, 10.05], [-4.967, 2.775, 10.137], [-3.202, 5.704, 10.14], [-1.553, 2.697, 10.147], [-1.616, 8.4, 10.196], [1.566, 6.536, 10.606], [3.263, 3.765, 10.607], [0.012, 3.68, 10.611], [-1.564, 6.519, 10.762], [-6.496, 3.782, 10.73], [-1.67, 0.862, 10.776], [-3.237, 3.725, 10.875], [-3.212, 3.764, 12.916], [0.849, 2.343, 12.939], [4.125, 5.203, 12.915], [0.003, 6.591, 12.917], [3.256, 2.849, 14.178], [-0.732, 4.254, 14.185], [2.473, 7.019, 14.165], [-1.572, 8.453, 14.23], [1.677, 4.714, 15.368], [-5.609, 3.247, 15.451], [-1.537, 1.937, 15.458], [-2.413, 6.119, 15.439], [0.038, 6.572, 18.09], [4.105, 5.169, 18.119], [-3.194, 3.767, 18.1], [0.858, 2.356, 18.099], [-1.561, 8.441, 19.364], [2.475, 7.044, 19.366], [-4.8, 5.635, 19.372], [-0.756, 4.233, 19.362], [-5.597, 3.299, 20.609], [-1.577, 1.904, 20.642], [-2.348, 6.107, 20.602], [1.681, 4.708, 20.631]]}}, {"contact_face": "(01-11)", "contact_strains_percent": [-3.0, -5.5], "area_angstrom2": 72.7, "formula": "O72Pt15Te30Zn72", "electron_barrier_eV": null, "hole_barrier_eV": null, "interface_energy_J_per_m2": 1.03, "rough_electron_barrier_at_the_opposite_face_eV": null, "k_mesh": [4, 2, 1], "largest_force_eV_per_angstrom": 0.085, "relaxation_settled": true, "thickest_mixed_layer_angstrom": 0.0, "contact_atoms": 45, "contact_atoms_over_3.6_angstrom_from_the_semiconductors": 27, "structure_from_the_learned_potential": {"lattice_angstrom": [[-3.239, 5.61, 0.0], [-8.097, -8.415, 0.0], [-2.907, -2.411, 38.427]], "species": ["Te", "Te", "Te", "Te", "Pt", "Pt", "Pt", "Te", "Te", "Te", "Te", "Te", "Zn", "Zn", "Zn", "Zn", "Zn", "Zn", "Zn", "Zn", "O", "O", "O", "O", "O", "O", "O", "O", "Zn", "Zn", "Zn", "Zn", "Zn", "Zn", "Zn", "Zn", "O", "O", "O", "O", "O", "O", "O", "O", "Zn", "Zn", "Zn", "Zn", "Zn", "Zn", "Zn", "Zn", "O", "O", "O", "O", "O", "O", "O", "O", "Zn", "Zn", "Zn", "Zn", "Zn", "Zn", "Zn", "Zn", "O", "O", "O", "O", "O", "O", "O", "O", "Zn", "Zn", "Zn", "Zn", "Zn", "Zn", "Zn", "Zn", "O", "O", "O", "O", "O", "O", "O", "O", "Zn", "Zn", "Zn", "Zn", "Zn", "Zn", "Zn", "Zn", "O", "O", "O", "O", "O", "O", "O", "O", "Zn", "Zn", "Zn", "Zn", "Zn", "Zn", "Zn", "Zn", "O", "O", "O", "O", "O", "O", "O", "O", "Zn", "Zn", "Zn", "Zn", "Zn", "Zn", "Zn", "Zn", "O", "O", "O", "O", "O", "O", "O", "O", "Zn", "Zn", "Zn", "Zn", "Zn", "Zn", "Zn", "Zn", "O", "O", "O", "O", "O", "O", "O", "O", "Te", "Pt", "Te", "Pt", "Te", "Te", "Te", "Pt", "Te", "Te", "Te", "Pt", "Pt", "Pt", "Te", "Te", "Te", "Te", "Te", "Te", "Te", "Pt", "Pt", "Pt", "Te", "Te", "Te", "Te", "Te", "Te", "Pt", "Pt", "Pt"], "cartesian_positions_angstrom": [[-6.471, 0.149, -16.254], [-7.005, -6.406, -16.18], [-2.673, 1.069, -16.204], [-5.536, -4.012, -13.211], [-6.504, 0.293, -13.433], [-7.022, -6.195, -13.374], [-2.744, 1.158, -13.356], [-4.223, -0.976, -13.632], [-0.39, -0.002, -13.464], [-7.981, -1.876, -13.555], [-5.017, 2.466, -13.28], [-9.374, -5.05, -13.223], [-6.464, 0.031, -10.876], [-6.486, -5.624, -10.853], [-3.228, 0.103, -10.882], [-4.901, 2.827, -10.696], [-9.73, -5.578, -10.67], [-8.072, -2.808, -10.577], [-0.008, 0.008, -10.645], [-4.876, -2.861, -10.692], [-4.855, -4.733, -10.077], [-3.295, -1.794, -10.189], [-4.856, 0.938, -10.117], [-8.058, -4.671, -10.072], [-6.458, -1.839, -10.151], [-3.272, 3.752, -10.088], [-9.708, -1.881, -10.122], [-1.609, 0.964, -10.091], [-4.862, 0.933, -8.138], [-4.849, -4.693, -8.109], [-8.075, -4.681, -8.078], [-3.254, -1.839, -8.166], [-9.713, -1.855, -8.099], [-6.458, -1.844, -8.129], [-1.632, 0.943, -8.091], [-3.251, 3.743, -8.078], [-4.852, -2.803, -7.542], [0.002, 0.013, -7.516], [-8.081, -2.79, -7.534], [-4.887, 2.815, -7.539], [-9.717, -5.596, -7.509], [-6.464, 0.002, -7.499], [-6.467, -5.614, -7.484], [-3.245, 0.008, -7.512], [-8.089, -2.799, -5.531], [-6.472, 0.002, -5.513], [-4.872, 2.807, -5.539], [-6.472, -5.608, -5.498], [-4.855, -2.802, -5.542], [-3.244, 0.001, -5.521], [-9.72, -5.605, -5.512], [-0.001, 0.004, -5.517], [-9.712, -1.874, -4.915], [-4.852, -4.665, -4.914], [-3.243, -1.866, -4.916], [-8.098, -4.667, -4.917], [-6.472, -1.871, -4.917], [-4.856, 0.945, -4.914], [-3.249, 3.742, -4.921], [-1.62, 0.938, -4.916], [-9.716, -1.87, -2.929], [-4.858, -4.675, -2.929], [-3.239, -1.87, -2.929], [-8.097, -4.675, -2.929], [-6.478, -1.87, -2.929], [-4.858, 0.935, -2.929], [-3.239, 3.74, -2.929], [-1.619, 0.935, -2.929], [-8.097, -2.805, -2.296], [-6.478, 0.0, -2.296], [-4.858, 2.805, -2.296], [-6.478, -5.61, -2.296], [-4.858, -2.805, -2.296], [-3.239, 0.0, -2.296], [-9.716, -5.61, -2.296], [0.0, 0.0, -2.296], [-8.097, -2.805, -0.316], [-6.478, 0.0, -0.316], [-4.858, 2.805, -0.316], [-6.478, -5.61, -0.316], [-4.858, -2.805, -0.316], [-3.239, 0.0, -0.316], [-9.716, -5.61, -0.316], [0.0, 0.0, -0.316], [-9.716, -1.87, 0.316], [-4.858, -4.675, 0.316], [-3.239, -1.87, 0.316], [-8.097, -4.675, 0.316], [-6.478, -1.87, 0.316], [-4.858, 0.935, 0.316], [-3.239, 3.74, 0.316], [-1.619, 0.935, 0.316], [-9.716, -1.87, 2.296], [-4.858, -4.675, 2.296], [-3.239, -1.87, 2.296], [-8.097, -4.675, 2.296], [-6.478, -1.87, 2.296], [-4.858, 0.935, 2.296], [-3.239, 3.74, 2.296], [-1.619, 0.935, 2.296], [-8.097, -2.805, 2.929], [-6.478, 0.0, 2.929], [-4.858, 2.805, 2.929], [-6.478, -5.61, 2.929], [-4.858, -2.805, 2.929], [-3.239, 0.0, 2.929], [-9.716, -5.61, 2.929], [0.0, 0.0, 2.929], [-8.094, -2.807, 4.906], [-6.466, -0.003, 4.913], [-4.861, 2.791, 4.904], [-6.478, -5.618, 4.899], [-4.862, -2.804, 4.905], [-3.251, 0.003, 4.911], [-9.72, -5.618, 4.905], [-0.002, 0.005, 4.905], [-9.712, -1.871, 5.539], [-4.86, -4.679, 5.517], [-3.238, -1.874, 5.523], [-8.097, -4.682, 5.527], [-6.478, -1.873, 5.546], [-4.86, 0.937, 5.571], [-3.242, 3.741, 5.515], [-1.625, 0.93, 5.534], [-4.853, -4.682, 7.481], [-3.217, -1.874, 7.494], [-3.253, 3.761, 7.483], [-9.702, -1.883, 7.514], [-1.64, 0.904, 7.515], [-8.104, -4.693, 7.495], [-4.858, 0.945, 7.574], [-6.484, -1.881, 7.531], [-6.503, -0.004, 8.135], [-4.837, -2.82, 8.116], [-3.247, -0.029, 8.152], [-11.328, -2.795, 8.122], [-8.098, -2.842, 8.146], [-1.64, 2.8, 8.094], [-6.472, -5.601, 8.154], [-4.842, 2.835, 8.177], [-4.836, -2.727, 10.065], [-11.341, -2.74, 10.113], [-6.42, -0.046, 10.124], [-3.267, -0.026, 10.172], [-6.456, -5.669, 10.099], [-1.786, 2.715, 10.034], [-4.813, 2.838, 10.178], [-8.085, -2.813, 10.136], [-6.472, -1.904, 10.62], [-4.87, 0.953, 10.596], [-1.646, 0.91, 10.66], [-8.168, -4.805, 10.744], [-9.682, -1.876, 10.7], [-4.864, -4.646, 10.838], [-3.236, -1.916, 10.85], [-3.18, 3.843, 10.824], [-9.4, -1.89, 13.252], [-3.316, -2.157, 13.054], [-1.818, 0.031, 13.293], [-2.794, 4.276, 13.047], [-5.635, -0.906, 13.377], [-4.834, -4.334, 12.89], [-8.499, -5.192, 12.769], [-7.08, -3.088, 13.259], [-4.276, 2.092, 13.211], [-3.333, -2.052, 15.71], [-2.766, 4.513, 15.69], [-9.409, -1.718, 16.033], [-1.848, 0.136, 16.009], [-5.615, -0.766, 16.088], [-7.106, -2.982, 16.013], [-4.702, -5.115, 16.269], [-8.472, -6.043, 16.215], [-4.144, 1.463, 16.269], [-9.448, -1.55, 18.828], [-1.891, 0.313, 18.78], [-5.641, -0.603, 18.828], [-8.52, -5.864, 19.007], [-4.184, 1.603, 19.091], [-4.729, -4.93, 19.03], [-7.044, -3.654, 19.242], [-2.726, 3.804, 19.333], [-3.244, -2.736, 19.329], [-8.527, -5.756, 21.727], [-4.214, 1.702, 21.834], [-4.757, -4.82, 21.741], [-2.744, 3.917, 22.056], [-3.276, -2.623, 22.058], [-7.064, -3.542, 21.997]]}, "structure_relaxed_in_r2scan": {"lattice_angstrom": [[-3.239, 5.61, 0.0], [-8.097, -8.415, 0.0], [-2.906, -2.499, 38.54]], "species": ["Te", "Te", "Te", "Te", "Pt", "Pt", "Pt", "Te", "Te", "Te", "Te", "Te", "Zn", "Zn", "Zn", "Zn", "Zn", "Zn", "Zn", "Zn", "O", "O", "O", "O", "O", "O", "O", "O", "Zn", "Zn", "Zn", "Zn", "Zn", "Zn", "Zn", "Zn", "O", "O", "O", "O", "O", "O", "O", "O", "Zn", "Zn", "Zn", "Zn", "Zn", "Zn", "Zn", "Zn", "O", "O", "O", "O", "O", "O", "O", "O", "Zn", "Zn", "Zn", "Zn", "Zn", "Zn", "Zn", "Zn", "O", "O", "O", "O", "O", "O", "O", "O", "Zn", "Zn", "Zn", "Zn", "Zn", "Zn", "Zn", "Zn", "O", "O", "O", "O", "O", "O", "O", "O", "Zn", "Zn", "Zn", "Zn", "Zn", "Zn", "Zn", "Zn", "O", "O", "O", "O", "O", "O", "O", "O", "Zn", "Zn", "Zn", "Zn", "Zn", "Zn", "Zn", "Zn", "O", "O", "O", "O", "O", "O", "O", "O", "Zn", "Zn", "Zn", "Zn", "Zn", "Zn", "Zn", "Zn", "O", "O", "O", "O", "O", "O", "O", "O", "Zn", "Zn", "Zn", "Zn", "Zn", "Zn", "Zn", "Zn", "O", "O", "O", "O", "O", "O", "O", "O", "Te", "Pt", "Te", "Pt", "Te", "Te", "Te", "Pt", "Te", "Te", "Te", "Pt", "Pt", "Pt", "Te", "Te", "Te", "Te", "Te", "Te", "Te", "Pt", "Pt", "Pt", "Te", "Te", "Te", "Te", "Te", "Te", "Pt", "Pt", "Pt"], "cartesian_positions_angstrom": [[-6.482, 0.22, -16.346], [-7.01, -6.339, -16.219], [-2.686, 1.147, -16.284], [-5.523, -4.025, -13.17], [-6.493, 0.264, -13.497], [-7.004, -6.234, -13.38], [-2.755, 1.098, -13.427], [-4.215, -1.006, -13.856], [-0.381, -0.025, -13.609], [-7.96, -1.891, -13.752], [-5.02, 2.428, -13.258], [-9.37, -5.108, -13.172], [-6.464, 0.034, -10.926], [-6.486, -5.659, -10.878], [-3.221, 0.136, -10.952], [-4.915, 2.826, -10.696], [-9.719, -5.57, -10.644], [-8.065, -2.834, -10.522], [-0.009, 0.007, -10.683], [-4.889, -2.889, -10.741], [-4.856, -4.764, -10.074], [-3.319, -1.783, -10.219], [-4.857, 0.929, -10.121], [-8.034, -4.693, -10.029], [-6.461, -1.838, -10.159], [-3.281, 3.758, -10.078], [-9.708, -1.912, -10.108], [-1.601, 0.955, -10.091], [-4.863, 0.928, -8.161], [-4.845, -4.702, -8.127], [-8.066, -4.691, -8.057], [-3.266, -1.833, -8.214], [-9.716, -1.861, -8.103], [-6.452, -1.839, -8.153], [-1.634, 0.933, -8.11], [-3.259, 3.745, -8.087], [-4.851, -2.807, -7.542], [-0.001, 0.011, -7.498], [-8.075, -2.79, -7.524], [-4.901, 2.816, -7.544], [-9.725, -5.603, -7.501], [-6.46, -0.002, -7.485], [-6.458, -5.626, -7.46], [-3.247, 0.004, -7.506], [-8.086, -2.798, -5.534], [-6.47, 0.0, -5.516], [-4.88, 2.806, -5.555], [-6.468, -5.611, -5.49], [-4.853, -2.802, -5.557], [-3.246, -0.002, -5.529], [-9.725, -5.609, -5.515], [-0.003, 0.001, -5.514], [-9.711, -1.88, -4.905], [-4.85, -4.665, -4.905], [-3.246, -1.868, -4.91], [-8.101, -4.671, -4.912], [-6.469, -1.874, -4.909], [-4.855, 0.946, -4.908], [-3.255, 3.736, -4.916], [-1.624, 0.936, -4.908], [-9.716, -1.87, -2.929], [-4.858, -4.675, -2.929], [-3.239, -1.87, -2.929], [-8.097, -4.675, -2.929], [-6.478, -1.87, -2.929], [-4.858, 0.935, -2.929], [-3.239, 3.74, -2.929], [-1.619, 0.935, -2.929], [-8.097, -2.805, -2.296], [-6.478, 0.0, -2.296], [-4.858, 2.805, -2.296], [-6.478, -5.61, -2.296], [-4.858, -2.805, -2.296], [-3.239, 0.0, -2.296], [-9.716, -5.61, -2.296], [0.0, 0.0, -2.296], [-8.097, -2.805, -0.316], [-6.478, 0.0, -0.316], [-4.858, 2.805, -0.316], [-6.478, -5.61, -0.316], [-4.858, -2.805, -0.316], [-3.239, 0.0, -0.316], [-9.716, -5.61, -0.316], [0.0, 0.0, -0.316], [-9.716, -1.87, 0.316], [-4.858, -4.675, 0.316], [-3.239, -1.87, 0.316], [-8.097, -4.675, 0.316], [-6.478, -1.87, 0.316], [-4.858, 0.935, 0.316], [-3.239, 3.74, 0.316], [-1.619, 0.935, 0.316], [-9.716, -1.87, 2.296], [-4.858, -4.675, 2.296], [-3.239, -1.87, 2.296], [-8.097, -4.675, 2.296], [-6.478, -1.87, 2.296], [-4.858, 0.935, 2.296], [-3.239, 3.74, 2.296], [-1.619, 0.935, 2.296], [-8.097, -2.805, 2.929], [-6.478, 0.0, 2.929], [-4.858, 2.805, 2.929], [-6.478, -5.61, 2.929], [-4.858, -2.805, 2.929], [-3.239, 0.0, 2.929], [-9.716, -5.61, 2.929], [0.0, 0.0, 2.929], [-8.096, -2.795, 4.911], [-6.462, 0.009, 4.926], [-4.862, 2.798, 4.913], [-6.481, -5.607, 4.903], [-4.864, -2.79, 4.908], [-3.254, 0.015, 4.922], [-9.725, -5.608, 4.914], [-0.004, 0.017, 4.912], [-9.713, -1.859, 5.53], [-4.864, -4.666, 5.497], [-3.239, -1.865, 5.511], [-8.099, -4.67, 5.513], [-6.481, -1.864, 5.537], [-4.86, 0.948, 5.574], [-3.246, 3.754, 5.504], [-1.626, 0.941, 5.525], [-4.86, -4.646, 7.465], [-3.215, -1.854, 7.49], [-3.264, 3.793, 7.481], [-9.704, -1.854, 7.515], [-1.64, 0.925, 7.52], [-8.114, -4.666, 7.487], [-4.854, 0.97, 7.604], [-6.485, -1.862, 7.531], [-6.519, 0.018, 8.091], [-4.837, -2.795, 8.108], [-3.241, -0.016, 8.138], [-11.325, -2.766, 8.105], [-8.104, -2.819, 8.132], [-1.646, 2.827, 8.063], [-6.476, -5.568, 8.134], [-4.844, 2.865, 8.169], [-4.829, -2.662, 10.063], [-11.338, -2.702, 10.117], [-6.432, -0.012, 10.084], [-3.248, 0.002, 10.178], [-6.462, -5.627, 10.075], [-1.824, 2.758, 10.004], [-4.814, 2.867, 10.193], [-8.09, -2.761, 10.129], [-6.478, -1.856, 10.577], [-4.875, 0.969, 10.491], [-1.638, 0.965, 10.628], [-8.186, -4.754, 10.721], [-9.684, -1.825, 10.683], [-4.873, -4.586, 10.83], [-3.232, -1.884, 10.882], [-3.192, 3.883, 10.805], [-9.401, -1.901, 13.304], [-3.308, -2.165, 13.113], [-1.829, 0.031, 13.38], [-2.778, 4.271, 13.114], [-5.655, -0.921, 13.437], [-4.82, -4.347, 12.865], [-8.462, -5.178, 12.704], [-7.069, -3.13, 13.342], [-4.234, 2.078, 13.175], [-3.307, -2.114, 15.754], [-2.759, 4.443, 15.741], [-9.403, -1.788, 16.079], [-1.839, 0.073, 16.087], [-5.6, -0.84, 16.152], [-7.087, -3.046, 16.06], [-4.687, -5.183, 16.352], [-8.471, -6.107, 16.321], [-4.144, 1.389, 16.392], [-9.451, -1.629, 18.854], [-1.894, 0.232, 18.829], [-5.636, -0.697, 18.89], [-8.52, -5.938, 19.029], [-4.186, 1.521, 19.137], [-4.715, -5.008, 19.068], [-7.026, -3.717, 19.241], [-2.728, 3.744, 19.334], [-3.23, -2.802, 19.388], [-8.528, -5.794, 21.722], [-4.204, 1.654, 21.845], [-4.759, -4.863, 21.769], [-2.748, 3.889, 22.036], [-3.269, -2.659, 22.095], [-7.065, -3.565, 21.984]]}}, {"contact_face": "(10-11)", "contact_strains_percent": [-3.0, -5.5], "area_angstrom2": 72.7, "formula": "O72Pt12Te24Zn72", "electron_barrier_eV": null, "hole_barrier_eV": null, "interface_energy_J_per_m2": 1.33, "rough_electron_barrier_at_the_opposite_face_eV": null, "k_mesh": [4, 2, 1], "largest_force_eV_per_angstrom": 0.082, "relaxation_settled": true, "thickest_mixed_layer_angstrom": 0.0, "contact_atoms": 36, "contact_atoms_over_3.6_angstrom_from_the_semiconductors": 22, "structure_from_the_learned_potential": {"lattice_angstrom": [[-3.239, 5.61, 0.0], [-8.097, -8.415, 0.0], [1.302, 4.332, 36.431]], "species": ["Te", "Te", "Te", "Pt", "Pt", "Pt", "Te", "Te", "Pt", "Te", "Te", "Te", "Te", "Zn", "Zn", "Zn", "Zn", "Zn", "Zn", "Zn", "O", "O", "O", "Zn", "O", "O", "O", "O", "O", "Zn", "Zn", "Zn", "Zn", "Zn", "Zn", "Zn", "Zn", "O", "O", "O", "O", "O", "O", "O", "O", "Zn", "Zn", "Zn", "Zn", "Zn", "Zn", "Zn", "Zn", "O", "O", "O", "O", "O", "O", "O", "O", "Zn", "Zn", "Zn", "Zn", "Zn", "Zn", "Zn", "Zn", "O", "O", "O", "O", "O", "O", "O", "O", "Zn", "Zn", "Zn", "Zn", "Zn", "Zn", "Zn", "Zn", "O", "O", "O", "O", "O", "O", "O", "O", "Zn", "Zn", "Zn", "Zn", "Zn", "Zn", "Zn", "Zn", "O", "O", "O", "O", "O", "O", "O", "O", "Zn", "Zn", "Zn", "Zn", "Zn", "Zn", "Zn", "Zn", "O", "O", "O", "O", "O", "O", "O", "O", "Zn", "Zn", "Zn", "Zn", "Zn", "Zn", "Zn", "Zn", "O", "O", "O", "O", "O", "O", "O", "O", "Zn", "Zn", "Zn", "Zn", "Zn", "Zn", "Zn", "Zn", "O", "O", "O", "O", "O", "O", "O", "O", "Pt", "Pt", "Te", "Te", "Te", "Te", "Te", "Te", "Pt", "Pt", "Pt", "Te", "Te", "Te", "Te", "Te", "Te", "Pt", "Pt", "Pt", "Te", "Te", "Te"], "cartesian_positions_angstrom": [[-3.566, 2.862, -16.399], [-6.228, -0.032, -16.323], [-8.877, -2.824, -16.319], [-1.89, 1.249, -14.983], [-4.369, -1.737, -14.958], [-7.209, -4.41, -14.895], [-3.258, 5.3, -13.56], [-5.651, 2.528, -13.462], [-6.325, -0.007, -13.396], [-8.919, -0.504, -13.393], [-9.244, -5.259, -13.298], [-3.594, 0.159, -13.218], [-6.138, -2.658, -13.115], [-3.245, 5.583, -10.917], [-6.476, 0.065, -10.869], [-6.412, -5.639, -10.85], [-4.917, 2.834, -10.818], [-4.894, -2.794, -10.64], [-9.672, -5.614, -10.659], [-3.251, 0.032, -10.538], [-3.251, 3.712, -10.19], [-9.746, -1.906, -10.151], [-1.572, 0.922, -10.128], [-8.062, -2.789, -10.442], [-4.852, -4.66, -10.103], [-8.009, -4.691, -10.117], [-4.878, 0.995, -10.091], [-3.272, -1.855, -10.08], [-6.479, -1.775, -10.034], [-3.245, 3.742, -8.17], [-4.854, -4.677, -8.115], [-4.879, 0.967, -8.098], [-9.742, -1.87, -8.128], [-1.598, 0.93, -8.106], [-3.242, -1.87, -8.069], [-8.065, -4.693, -8.086], [-6.462, -1.821, -8.036], [-8.101, -2.803, -7.552], [-1.619, 2.813, -7.556], [-3.242, 0.022, -7.537], [-4.862, -2.806, -7.501], [-4.847, 2.833, -7.509], [-3.236, 5.593, -7.523], [-6.46, -5.627, -7.509], [-6.476, 0.038, -7.471], [-8.102, -2.806, -5.533], [-6.477, 0.013, -5.484], [-4.852, 2.816, -5.513], [-6.475, -5.615, -5.509], [-4.858, -2.803, -5.503], [-3.237, 0.01, -5.528], [-9.718, -5.608, -5.54], [0.001, -0.005, -5.522], [-9.715, -1.875, -4.922], [-4.865, -4.67, -4.91], [-3.237, -1.859, -4.924], [-8.099, -4.674, -4.932], [-6.486, -1.869, -4.924], [-4.85, 0.946, -4.916], [-3.229, 3.741, -4.919], [-1.615, 0.941, -4.929], [-9.716, -1.87, -2.929], [-4.858, -4.675, -2.929], [-3.239, -1.87, -2.929], [-8.097, -4.675, -2.929], [-6.478, -1.87, -2.929], [-4.858, 0.935, -2.929], [-3.239, 3.74, -2.929], [-1.619, 0.935, -2.929], [-8.097, -2.805, -2.296], [-6.478, 0.0, -2.296], [-4.858, 2.805, -2.296], [-6.478, -5.61, -2.296], [-4.858, -2.805, -2.296], [-3.239, 0.0, -2.296], [-9.716, -5.61, -2.296], [0.0, 0.0, -2.296], [-8.097, -2.805, -0.316], [-6.478, 0.0, -0.316], [-4.858, 2.805, -0.316], [-6.478, -5.61, -0.316], [-4.858, -2.805, -0.316], [-3.239, 0.0, -0.316], [-9.716, -5.61, -0.316], [0.0, 0.0, -0.316], [-9.716, -1.87, 0.316], [-4.858, -4.675, 0.316], [-3.239, -1.87, 0.316], [-8.097, -4.675, 0.316], [-6.478, -1.87, 0.316], [-4.858, 0.935, 0.316], [-3.239, 3.74, 0.316], [-1.619, 0.935, 0.316], [-9.716, -1.87, 2.296], [-4.858, -4.675, 2.296], [-3.239, -1.87, 2.296], [-8.097, -4.675, 2.296], [-6.478, -1.87, 2.296], [-4.858, 0.935, 2.296], [-3.239, 3.74, 2.296], [-1.619, 0.935, 2.296], [-8.097, -2.805, 2.929], [-6.478, 0.0, 2.929], [-4.858, 2.805, 2.929], [-6.478, -5.61, 2.929], [-4.858, -2.805, 2.929], [-3.239, 0.0, 2.929], [-9.716, -5.61, 2.929], [0.0, 0.0, 2.929], [-8.118, -2.797, 4.919], [-6.484, -0.0, 4.92], [-4.858, 2.799, 4.904], [-6.496, -5.634, 4.926], [-4.864, -2.802, 4.91], [-3.224, -0.016, 4.918], [-9.712, -5.612, 4.936], [0.015, -0.0, 4.916], [-9.726, -1.88, 5.59], [-4.875, -4.675, 5.487], [-3.235, -1.886, 5.529], [-8.095, -4.662, 5.525], [-6.486, -1.874, 5.508], [-4.848, 0.929, 5.492], [-3.248, 3.74, 5.523], [-1.607, 0.924, 5.524], [-4.83, 0.922, 7.472], [-6.5, -1.887, 7.497], [-3.276, 3.74, 7.508], [-4.933, -4.662, 7.468], [-1.579, 0.9, 7.518], [-8.051, -4.606, 7.528], [-3.229, -1.925, 7.524], [-9.731, -1.888, 7.628], [-6.499, 0.022, 7.97], [-9.706, -5.604, 7.975], [-6.493, -5.612, 8.132], [-3.224, -0.028, 8.058], [-4.878, -2.802, 8.103], [-8.08, -2.769, 8.217], [-4.846, 2.759, 8.162], [-3.259, 5.559, 8.249], [-6.698, 0.094, 9.885], [-9.578, -5.47, 9.889], [-3.226, -0.11, 10.034], [-4.862, -2.81, 10.118], [-6.515, -5.608, 10.219], [-4.851, 2.721, 10.181], [-3.207, 5.559, 10.296], [-8.097, -2.724, 10.332], [-3.196, -1.924, 10.644], [-8.091, -4.605, 10.649], [-4.91, -4.628, 10.698], [-9.752, -1.849, 10.741], [-1.718, 1.015, 10.571], [-4.916, 0.756, 10.616], [-6.378, -1.686, 10.736], [-3.192, 3.57, 10.782], [-5.466, -0.462, 12.275], [-2.305, 2.19, 12.291], [-3.728, -2.148, 13.42], [-0.815, 0.555, 13.559], [-6.156, -5.124, 13.556], [-4.3, 1.258, 13.787], [-7.147, -1.565, 13.921], [-9.654, -4.443, 13.994], [-2.668, -0.424, 15.221], [-5.309, -3.258, 15.26], [-7.973, -6.07, 15.307], [-6.706, 0.702, 16.542], [-9.492, -2.091, 16.597], [-4.115, 3.554, 16.547], [-4.366, -1.49, 17.002], [-7.009, -4.278, 17.055], [-1.706, 1.337, 17.017], [-8.502, -0.291, 18.33], [-3.177, 5.338, 18.338], [-5.828, 2.487, 18.349], [-6.842, -1.879, 19.749], [-9.525, -4.683, 19.7], [-4.099, 0.84, 19.77]]}, "structure_relaxed_in_r2scan": {"lattice_angstrom": [[-3.239, 5.61, 0.0], [-8.097, -8.415, 0.0], [1.252, 4.378, 36.405]], "species": ["Te", "Te", "Te", "Pt", "Pt", "Pt", "Te", "Te", "Pt", "Te", "Te", "Te", "Te", "Zn", "Zn", "Zn", "Zn", "Zn", "Zn", "Zn", "O", "O", "O", "Zn", "O", "O", "O", "O", "O", "Zn", "Zn", "Zn", "Zn", "Zn", "Zn", "Zn", "Zn", "O", "O", "O", "O", "O", "O", "O", "O", "Zn", "Zn", "Zn", "Zn", "Zn", "Zn", "Zn", "Zn", "O", "O", "O", "O", "O", "O", "O", "O", "Zn", "Zn", "Zn", "Zn", "Zn", "Zn", "Zn", "Zn", "O", "O", "O", "O", "O", "O", "O", "O", "Zn", "Zn", "Zn", "Zn", "Zn", "Zn", "Zn", "Zn", "O", "O", "O", "O", "O", "O", "O", "O", "Zn", "Zn", "Zn", "Zn", "Zn", "Zn", "Zn", "Zn", "O", "O", "O", "O", "O", "O", "O", "O", "Zn", "Zn", "Zn", "Zn", "Zn", "Zn", "Zn", "Zn", "O", "O", "O", "O", "O", "O", "O", "O", "Zn", "Zn", "Zn", "Zn", "Zn", "Zn", "Zn", "Zn", "O", "O", "O", "O", "O", "O", "O", "O", "Zn", "Zn", "Zn", "Zn", "Zn", "Zn", "Zn", "Zn", "O", "O", "O", "O", "O", "O", "O", "O", "Pt", "Pt", "Te", "Te", "Te", "Te", "Te", "Te", "Pt", "Pt", "Pt", "Te", "Te", "Te", "Te", "Te", "Te", "Pt", "Pt", "Pt", "Te", "Te", "Te"], "cartesian_positions_angstrom": [[-3.543, 2.843, -16.412], [-6.227, -0.018, -16.362], [-8.863, -2.82, -16.351], [-1.862, 1.245, -14.986], [-4.378, -1.706, -14.921], [-7.188, -4.415, -14.916], [-3.343, 5.204, -13.564], [-5.735, 2.514, -13.454], [-6.354, -0.027, -13.389], [-8.95, -0.491, -13.38], [-9.214, -5.229, -13.326], [-3.61, 0.257, -13.24], [-6.182, -2.658, -13.1], [-3.242, 5.576, -10.929], [-6.476, 0.058, -10.855], [-6.407, -5.636, -10.853], [-4.93, 2.828, -10.827], [-4.891, -2.802, -10.669], [-9.666, -5.62, -10.692], [-3.244, 0.031, -10.604], [-3.251, 3.698, -10.192], [-9.739, -1.913, -10.152], [-1.567, 0.92, -10.126], [-8.05, -2.786, -10.489], [-4.846, -4.662, -10.089], [-8.007, -4.687, -10.119], [-4.876, 0.987, -10.091], [-3.279, -1.849, -10.083], [-6.471, -1.777, -10.023], [-3.244, 3.739, -8.188], [-4.851, -4.676, -8.115], [-4.874, 0.966, -8.113], [-9.739, -1.875, -8.145], [-1.597, 0.928, -8.123], [-3.243, -1.866, -8.087], [-8.062, -4.69, -8.104], [-6.46, -1.821, -8.044], [-8.1, -2.804, -7.542], [-1.616, 2.812, -7.553], [-3.24, 0.022, -7.53], [-4.858, -2.805, -7.491], [-4.848, 2.834, -7.508], [-3.235, 5.59, -7.52], [-6.461, -5.632, -7.505], [-6.472, 0.039, -7.463], [-8.103, -2.807, -5.535], [-6.476, 0.014, -5.485], [-4.851, 2.816, -5.52], [-6.476, -5.617, -5.513], [-4.857, -2.803, -5.503], [-3.236, 0.011, -5.53], [-9.718, -5.607, -5.546], [0.001, -0.006, -5.527], [-9.716, -1.876, -4.921], [-4.866, -4.671, -4.909], [-3.236, -1.859, -4.922], [-8.099, -4.676, -4.93], [-6.486, -1.869, -4.922], [-4.848, 0.947, -4.915], [-3.229, 3.74, -4.918], [-1.614, 0.941, -4.929], [-9.716, -1.87, -2.929], [-4.858, -4.675, -2.929], [-3.239, -1.87, -2.929], [-8.097, -4.675, -2.929], [-6.478, -1.87, -2.929], [-4.858, 0.935, -2.929], [-3.239, 3.74, -2.929], [-1.619, 0.935, -2.929], [-8.097, -2.805, -2.296], [-6.478, 0.0, -2.296], [-4.858, 2.805, -2.296], [-6.478, -5.61, -2.296], [-4.858, -2.805, -2.296], [-3.239, 0.0, -2.296], [-9.716, -5.61, -2.296], [0.0, 0.0, -2.296], [-8.097, -2.805, -0.316], [-6.478, 0.0, -0.316], [-4.858, 2.805, -0.316], [-6.478, -5.61, -0.316], [-4.858, -2.805, -0.316], [-3.239, 0.0, -0.316], [-9.716, -5.61, -0.316], [0.0, 0.0, -0.316], [-9.716, -1.87, 0.316], [-4.858, -4.675, 0.316], [-3.239, -1.87, 0.316], [-8.097, -4.675, 0.316], [-6.478, -1.87, 0.316], [-4.858, 0.935, 0.316], [-3.239, 3.74, 0.316], [-1.619, 0.935, 0.316], [-9.716, -1.87, 2.296], [-4.858, -4.675, 2.296], [-3.239, -1.87, 2.296], [-8.097, -4.675, 2.296], [-6.478, -1.87, 2.296], [-4.858, 0.935, 2.296], [-3.239, 3.74, 2.296], [-1.619, 0.935, 2.296], [-8.097, -2.805, 2.929], [-6.478, 0.0, 2.929], [-4.858, 2.805, 2.929], [-6.478, -5.61, 2.929], [-4.858, -2.805, 2.929], [-3.239, 0.0, 2.929], [-9.716, -5.61, 2.929], [0.0, 0.0, 2.929], [-8.117, -2.797, 4.924], [-6.487, -0.001, 4.925], [-4.858, 2.798, 4.91], [-6.495, -5.635, 4.932], [-4.866, -2.803, 4.916], [-3.224, -0.02, 4.924], [-9.712, -5.61, 4.942], [0.017, -0.0, 4.92], [-9.724, -1.881, 5.592], [-4.876, -4.676, 5.49], [-3.236, -1.89, 5.527], [-8.093, -4.662, 5.523], [-6.486, -1.875, 5.508], [-4.849, 0.927, 5.488], [-3.249, 3.74, 5.52], [-1.607, 0.923, 5.515], [-4.833, 0.916, 7.469], [-6.501, -1.887, 7.501], [-3.276, 3.742, 7.507], [-4.93, -4.661, 7.476], [-1.577, 0.901, 7.509], [-8.047, -4.606, 7.528], [-3.228, -1.932, 7.525], [-9.728, -1.892, 7.632], [-6.5, 0.02, 7.978], [-9.705, -5.604, 7.965], [-6.492, -5.615, 8.139], [-3.222, -0.032, 8.047], [-4.878, -2.802, 8.114], [-8.078, -2.773, 8.228], [-4.842, 2.752, 8.162], [-3.261, 5.56, 8.25], [-6.686, 0.084, 9.895], [-9.58, -5.484, 9.875], [-3.214, -0.118, 10.012], [-4.864, -2.812, 10.13], [-6.51, -5.618, 10.215], [-4.85, 2.705, 10.175], [-3.215, 5.556, 10.293], [-8.098, -2.743, 10.338], [-3.189, -1.928, 10.647], [-8.095, -4.63, 10.668], [-4.903, -4.636, 10.714], [-9.755, -1.864, 10.757], [-1.724, 1.01, 10.597], [-4.892, 0.738, 10.638], [-6.377, -1.689, 10.78], [-3.187, 3.558, 10.792], [-5.481, -0.436, 12.294], [-2.29, 2.204, 12.292], [-3.663, -2.187, 13.43], [-0.814, 0.551, 13.568], [-6.154, -5.138, 13.545], [-4.313, 1.281, 13.784], [-7.128, -1.563, 13.936], [-9.658, -4.416, 13.978], [-2.658, -0.423, 15.229], [-5.294, -3.267, 15.253], [-7.967, -6.059, 15.298], [-6.721, 0.695, 16.548], [-9.496, -2.088, 16.6], [-4.104, 3.551, 16.565], [-4.374, -1.469, 16.969], [-7.026, -4.253, 17.006], [-1.721, 1.374, 16.986], [-8.532, -0.272, 18.315], [-3.191, 5.367, 18.308], [-5.83, 2.506, 18.33], [-6.857, -1.853, 19.739], [-9.556, -4.655, 19.704], [-4.116, 0.892, 19.758]]}}, {"contact_face": "(10-10)", "contact_strains_percent": [6.7, 1.8], "area_angstrom2": 72.7, "formula": "O72Pt12Te24Zn72", "electron_barrier_eV": null, "hole_barrier_eV": null, "interface_energy_J_per_m2": 1.31, "rough_electron_barrier_at_the_opposite_face_eV": null, "k_mesh": [6, 2, 1], "largest_force_eV_per_angstrom": 0.061, "relaxation_settled": true, "thickest_mixed_layer_angstrom": 0.0, "contact_atoms": 36, "contact_atoms_over_3.6_angstrom_from_the_semiconductors": 24, "structure_from_the_learned_potential": {"lattice_angstrom": [[4.858, 2.805, 0.0], [-6.478, 11.219, 0.0], [0.767, -5.184, 37.451]], "species": ["Pt", "Pt", "Pt", "Te", "Te", "Te", "Te", "Te", "Te", "Zn", "Zn", "Zn", "Zn", "Zn", "Zn", "Zn", "Zn", "O", "O", "O", "O", "O", "O", "O", "O", "Zn", "Zn", "Zn", "Zn", "Zn", "Zn", "Zn", "Zn", "O", "O", "O", "O", "O", "O", "O", "O", "Zn", "Zn", "Zn", "Zn", "Zn", "Zn", "Zn", "Zn", "O", "O", "O", "O", "O", "O", "O", "O", "Zn", "Zn", "Zn", "Zn", "Zn", "Zn", "Zn", "Zn", "O", "O", "O", "O", "O", "O", "O", "O", "Zn", "Zn", "Zn", "Zn", "Zn", "Zn", "Zn", "Zn", "O", "O", "O", "O", "O", "O", "O", "O", "Zn", "Zn", "Zn", "Zn", "Zn", "Zn", "Zn", "Zn", "O", "O", "O", "O", "O", "O", "O", "O", "Zn", "Zn", "Zn", "Zn", "Zn", "Zn", "Zn", "Zn", "O", "O", "O", "O", "O", "O", "O", "O", "Zn", "Zn", "Zn", "Zn", "Zn", "Zn", "Zn", "Zn", "O", "O", "O", "O", "O", "O", "O", "O", "Zn", "Zn", "Zn", "Zn", "O", "Zn", "Zn", "Zn", "Zn", "O", "O", "O", "O", "O", "O", "O", "Pt", "Pt", "Pt", "Te", "Te", "Te", "Te", "Te", "Te", "Pt", "Pt", "Pt", "Te", "Te", "Te", "Te", "Te", "Te", "Pt", "Pt", "Pt", "Te", "Te", "Te", "Te", "Te", "Te"], "cartesian_positions_angstrom": [[-4.864, 11.573, -14.962], [-0.515, 4.046, -14.962], [-2.639, 7.843, -14.847], [-0.316, 6.448, -13.669], [-2.68, 10.53, -13.678], [1.796, 2.908, -13.776], [-1.708, 13.487, -13.178], [2.719, 5.821, -13.178], [0.728, 9.781, -12.861], [1.578, 8.458, -10.744], [0.008, 11.18, -10.744], [-1.597, 2.863, -10.65], [-6.425, 11.228, -10.652], [1.662, 2.84, -10.931], [-0.033, 5.691, -10.899], [-3.193, 11.167, -10.898], [-1.674, 8.394, -10.309], [0.072, 3.813, -10.223], [1.711, 0.977, -10.223], [3.257, 3.762, -10.146], [-1.63, 6.501, -10.057], [-3.292, 9.38, -10.056], [1.574, 6.596, -10.125], [-1.607, 12.108, -10.126], [-0.056, 9.33, -9.932], [3.243, 3.749, -8.141], [1.605, 6.554, -8.13], [-1.624, 12.149, -8.131], [1.652, 0.965, -8.195], [0.036, 3.762, -8.195], [0.002, 9.357, -7.964], [-1.617, 6.498, -8.044], [-3.284, 9.385, -8.042], [-3.246, 11.255, -7.504], [0.02, 5.596, -7.504], [1.628, 2.817, -7.551], [-1.661, 8.398, -7.504], [-1.594, 2.83, -7.579], [0.029, 0.02, -7.579], [-0.023, 11.239, -7.46], [1.619, 8.396, -7.46], [-0.014, 11.237, -5.473], [-3.248, 11.244, -5.512], [1.625, 8.399, -5.473], [-1.632, 8.41, -5.5], [3.252, 5.609, -5.565], [0.014, 5.594, -5.512], [0.003, 0.017, -5.566], [1.621, 2.809, -5.547], [-1.631, 12.183, -4.915], [1.608, 0.948, -4.922], [-0.005, 9.351, -4.918], [-3.239, 9.368, -4.914], [1.635, 6.526, -4.915], [-1.607, 6.541, -4.914], [3.24, 3.745, -4.939], [0.002, 3.729, -4.922], [-1.619, 12.154, -2.929], [1.619, 0.935, -2.929], [0.0, 9.35, -2.929], [-3.239, 9.35, -2.929], [1.619, 6.545, -2.929], [-1.619, 6.545, -2.929], [3.239, 3.74, -2.929], [0.0, 3.74, -2.929], [0.0, 11.219, -2.296], [-3.239, 11.219, -2.296], [1.619, 8.415, -2.296], [-1.619, 8.415, -2.296], [3.239, 5.61, -2.296], [0.0, 5.61, -2.296], [0.0, 0.0, -2.296], [1.619, 2.805, -2.296], [0.0, 11.219, -0.316], [-3.239, 11.219, -0.316], [1.619, 8.415, -0.316], [-1.619, 8.415, -0.316], [3.239, 5.61, -0.316], [0.0, 5.61, -0.316], [0.0, 0.0, -0.316], [1.619, 2.805, -0.316], [-1.619, 12.154, 0.316], [1.619, 0.935, 0.316], [0.0, 9.35, 0.316], [-3.239, 9.35, 0.316], [1.619, 6.545, 0.316], [-1.619, 6.545, 0.316], [3.239, 3.74, 0.316], [0.0, 3.74, 0.316], [-1.619, 12.154, 2.296], [1.619, 0.935, 2.296], [0.0, 9.35, 2.296], [-3.239, 9.35, 2.296], [1.619, 6.545, 2.296], [-1.619, 6.545, 2.296], [3.239, 3.74, 2.296], [0.0, 3.74, 2.296], [0.0, 11.219, 2.929], [-3.239, 11.219, 2.929], [1.619, 8.415, 2.929], [-1.619, 8.415, 2.929], [3.239, 5.61, 2.929], [0.0, 5.61, 2.929], [0.0, 0.0, 2.929], [1.619, 2.805, 2.929], [-0.01, 11.21, 4.913], [-3.258, 11.201, 4.907], [1.619, 8.412, 4.921], [-1.642, 8.401, 4.907], [3.265, 5.62, 4.907], [0.006, 5.6, 4.908], [0.002, -0.005, 4.921], [1.618, 2.808, 4.908], [-1.639, 12.142, 5.507], [1.618, 0.946, 5.534], [-0.018, 9.334, 5.506], [-3.251, 9.339, 5.546], [1.63, 6.531, 5.513], [-1.608, 6.533, 5.534], [3.236, 3.751, 5.514], [0.014, 3.744, 5.577], [1.653, 6.511, 7.485], [3.233, 3.773, 7.486], [1.632, 0.969, 7.522], [-1.576, 6.526, 7.521], [-3.277, 9.319, 7.543], [-0.072, 9.314, 7.483], [-1.68, 12.099, 7.484], [0.051, 3.76, 7.576], [1.609, 8.405, 7.992], [-6.484, 11.206, 7.995], [-0.052, 11.183, 8.077], [-3.288, 11.189, 8.177], [-1.664, 8.375, 8.176], [-1.583, 2.819, 8.161], [1.673, 2.823, 8.214], [0.049, 5.635, 8.213], [1.472, 8.433, 9.916], [-1.666, 13.87, 9.918], [-0.195, 11.095, 10.058], [-3.33, 11.185, 10.201], [0.123, 3.8, 10.758], [-1.683, 8.332, 10.199], [-1.515, 2.856, 10.145], [1.754, 2.865, 10.231], [0.13, 5.678, 10.23], [-1.716, 12.113, 10.64], [-0.076, 9.27, 10.639], [-3.355, 9.27, 10.69], [-1.663, 6.375, 10.682], [1.462, 0.964, 10.686], [3.411, 3.803, 10.796], [1.767, 6.648, 10.796], [-2.376, 5.247, 12.389], [0.123, 0.919, 12.389], [-4.131, 8.829, 12.591], [-0.332, 3.541, 13.144], [-4.329, 11.252, 13.633], [-2.129, 7.447, 13.634], [1.359, 7.047, 14.472], [-0.663, 10.834, 14.559], [3.546, 3.259, 14.475], [-1.392, 2.932, 15.646], [-3.466, 6.696, 15.789], [-5.647, 10.473, 15.79], [0.772, 1.777, 16.901], [-1.311, 5.383, 16.903], [-3.431, 9.234, 16.949], [2.17, 4.989, 17.986], [0.043, 8.734, 17.986], [-2.13, 12.495, 17.987], [-2.64, 4.668, 19.158], [-4.782, 8.454, 19.125], [-0.512, 0.984, 19.159], [-0.513, 3.439, 20.428], [-2.661, 7.152, 20.354], [-4.846, 10.94, 20.353], [0.881, 6.682, 21.324], [-1.301, 10.468, 21.236], [2.991, 3.032, 21.326]]}, "structure_relaxed_in_r2scan": {"lattice_angstrom": [[4.858, 2.805, 0.0], [-6.478, 11.219, 0.0], [0.8, -5.164, 37.44]], "species": ["Pt", "Pt", "Pt", "Te", "Te", "Te", "Te", "Te", "Te", "Zn", "Zn", "Zn", "Zn", "Zn", "Zn", "Zn", "Zn", "O", "O", "O", "O", "O", "O", "O", "O", "Zn", "Zn", "Zn", "Zn", "Zn", "Zn", "Zn", "Zn", "O", "O", "O", "O", "O", "O", "O", "O", "Zn", "Zn", "Zn", "Zn", "Zn", "Zn", "Zn", "Zn", "O", "O", "O", "O", "O", "O", "O", "O", "Zn", "Zn", "Zn", "Zn", "Zn", "Zn", "Zn", "Zn", "O", "O", "O", "O", "O", "O", "O", "O", "Zn", "Zn", "Zn", "Zn", "Zn", "Zn", "Zn", "Zn", "O", "O", "O", "O", "O", "O", "O", "O", "Zn", "Zn", "Zn", "Zn", "Zn", "Zn", "Zn", "Zn", "O", "O", "O", "O", "O", "O", "O", "O", "Zn", "Zn", "Zn", "Zn", "Zn", "Zn", "Zn", "Zn", "O", "O", "O", "O", "O", "O", "O", "O", "Zn", "Zn", "Zn", "Zn", "Zn", "Zn", "Zn", "Zn", "O", "O", "O", "O", "O", "O", "O", "O", "Zn", "Zn", "Zn", "Zn", "O", "Zn", "Zn", "Zn", "Zn", "O", "O", "O", "O", "O", "O", "O", "Pt", "Pt", "Pt", "Te", "Te", "Te", "Te", "Te", "Te", "Pt", "Pt", "Pt", "Te", "Te", "Te", "Te", "Te", "Te", "Pt", "Pt", "Pt", "Te", "Te", "Te", "Te", "Te", "Te"], "cartesian_positions_angstrom": [[-4.876, 11.556, -14.997], [-0.533, 4.035, -14.997], [-2.637, 7.842, -14.918], [-0.227, 6.41, -13.663], [-2.665, 10.619, -13.67], [1.699, 2.855, -13.787], [-1.709, 13.484, -13.193], [2.723, 5.813, -13.192], [0.773, 9.802, -12.88], [1.58, 8.446, -10.762], [0.005, 11.176, -10.762], [-1.601, 2.858, -10.661], [-6.425, 11.215, -10.663], [1.654, 2.828, -10.956], [-0.021, 5.682, -10.912], [-3.189, 11.17, -10.914], [-1.668, 8.39, -10.348], [0.068, 3.803, -10.224], [1.706, 0.967, -10.224], [3.251, 3.751, -10.153], [-1.623, 6.494, -10.071], [-3.288, 9.377, -10.071], [1.572, 6.589, -10.116], [-1.608, 12.098, -10.117], [-0.052, 9.323, -9.947], [3.238, 3.742, -8.159], [1.6, 6.552, -8.136], [-1.625, 12.139, -8.138], [1.651, 0.961, -8.212], [0.036, 3.758, -8.212], [0.003, 9.354, -7.988], [-1.616, 6.493, -8.068], [-3.285, 9.382, -8.068], [-3.251, 11.249, -7.499], [0.016, 5.588, -7.499], [1.624, 2.81, -7.546], [-1.662, 8.393, -7.509], [-1.595, 2.824, -7.579], [0.026, 0.015, -7.58], [-0.02, 11.235, -7.457], [1.62, 8.393, -7.457], [-0.01, 11.236, -5.478], [-3.247, 11.242, -5.514], [1.627, 8.4, -5.478], [-1.631, 8.409, -5.512], [3.254, 5.608, -5.572], [0.014, 5.594, -5.514], [0.005, 0.016, -5.573], [1.622, 2.808, -5.55], [-1.629, 12.182, -4.914], [1.608, 0.946, -4.919], [-0.004, 9.349, -4.916], [-3.236, 9.366, -4.912], [1.637, 6.525, -4.914], [-1.605, 6.542, -4.911], [3.242, 3.743, -4.938], [0.002, 3.727, -4.919], [-1.619, 12.154, -2.929], [1.619, 0.935, -2.929], [0.0, 9.35, -2.929], [-3.239, 9.35, -2.929], [1.619, 6.545, -2.929], [-1.619, 6.545, -2.929], [3.239, 3.74, -2.929], [0.0, 3.74, -2.929], [0.0, 11.219, -2.296], [-3.239, 11.219, -2.296], [1.619, 8.415, -2.296], [-1.619, 8.415, -2.296], [3.239, 5.61, -2.296], [0.0, 5.61, -2.296], [0.0, 0.0, -2.296], [1.619, 2.805, -2.296], [0.0, 11.219, -0.316], [-3.239, 11.219, -0.316], [1.619, 8.415, -0.316], [-1.619, 8.415, -0.316], [3.239, 5.61, -0.316], [0.0, 5.61, -0.316], [0.0, 0.0, -0.316], [1.619, 2.805, -0.316], [-1.619, 12.154, 0.316], [1.619, 0.935, 0.316], [0.0, 9.35, 0.316], [-3.239, 9.35, 0.316], [1.619, 6.545, 0.316], [-1.619, 6.545, 0.316], [3.239, 3.74, 0.316], [0.0, 3.74, 0.316], [-1.619, 12.154, 2.296], [1.619, 0.935, 2.296], [0.0, 9.35, 2.296], [-3.239, 9.35, 2.296], [1.619, 6.545, 2.296], [-1.619, 6.545, 2.296], [3.239, 3.74, 2.296], [0.0, 3.74, 2.296], [0.0, 11.219, 2.929], [-3.239, 11.219, 2.929], [1.619, 8.415, 2.929], [-1.619, 8.415, 2.929], [3.239, 5.61, 2.929], [0.0, 5.61, 2.929], [0.0, 0.0, 2.929], [1.619, 2.805, 2.929], [-0.008, 11.213, 4.922], [-3.254, 11.203, 4.913], [1.617, 8.418, 4.927], [-1.639, 8.407, 4.913], [3.267, 5.624, 4.914], [0.007, 5.602, 4.913], [0.003, -0.007, 4.927], [1.618, 2.812, 4.913], [-1.637, 12.14, 5.511], [1.621, 0.946, 5.524], [-0.019, 9.338, 5.511], [-3.249, 9.342, 5.546], [1.631, 6.536, 5.502], [-1.608, 6.538, 5.524], [3.238, 3.751, 5.502], [0.016, 3.747, 5.572], [1.65, 6.519, 7.48], [3.235, 3.773, 7.48], [1.631, 0.966, 7.515], [-1.583, 6.534, 7.514], [-3.277, 9.324, 7.55], [-0.075, 9.319, 7.499], [-1.68, 12.099, 7.499], [0.047, 3.763, 7.579], [1.608, 8.411, 7.988], [-6.483, 11.206, 7.988], [-0.048, 11.188, 8.089], [-3.294, 11.191, 8.183], [-1.668, 8.376, 8.182], [-1.589, 2.818, 8.135], [1.67, 2.819, 8.188], [0.041, 5.641, 8.188], [1.492, 8.443, 9.919], [-1.654, 13.892, 9.919], [-0.178, 11.112, 10.078], [-3.324, 11.211, 10.214], [0.111, 3.799, 10.694], [-1.665, 8.337, 10.214], [-1.52, 2.857, 10.127], [1.747, 2.882, 10.21], [0.135, 5.674, 10.21], [-1.704, 12.133, 10.63], [-0.057, 9.28, 10.63], [-3.326, 9.294, 10.729], [-1.65, 6.372, 10.709], [1.46, 0.988, 10.709], [3.404, 3.803, 10.769], [1.761, 6.648, 10.768], [-2.355, 5.218, 12.392], [0.108, 0.952, 12.392], [-4.098, 8.847, 12.621], [-0.286, 3.569, 13.198], [-4.349, 11.272, 13.605], [-2.124, 7.418, 13.605], [1.378, 7.007, 14.465], [-0.652, 10.836, 14.547], [3.524, 3.289, 14.465], [-1.355, 2.951, 15.648], [-3.46, 6.694, 15.779], [-5.644, 10.477, 15.779], [0.8, 1.771, 16.891], [-1.3, 5.407, 16.891], [-3.444, 9.224, 16.921], [2.182, 4.992, 17.947], [0.063, 8.729, 17.953], [-2.118, 12.509, 17.954], [-2.623, 4.679, 19.11], [-4.786, 8.449, 19.08], [-0.491, 0.99, 19.111], [-0.501, 3.444, 20.387], [-2.65, 7.159, 20.324], [-4.835, 10.942, 20.325], [0.92, 6.728, 21.312], [-1.292, 10.466, 21.198], [3.058, 3.037, 21.316]]}}], "notes_on_the_results": {"why_null": "Values of electron_barrier_eV, hole_barrier_eV, barrier_standard_error_eV, barrier_standard_error_is and rough_electron_barrier_at_the_opposite_face_eV that aren't known to be sound are left out."}, "run_times": ["structure search with the learned potential PET-MAD, 5 runs (156 to 189 atoms): 727 to 901 s each on 16 vCPUs (AMD EPYC).", "r²SCAN relaxation in our DFT code, 3 runs (156 to 189 atoms): 149 to 641 s each on 16 vCPUs (Intel Xeon).", "r²SCAN single point in our DFT code (156 atoms): 994 s on 16 vCPUs (Intel Xeon).", "r²SCAN single point in our DFT code, 2 runs (180 to 189 atoms): 275 to 420 s each on 16 vCPUs (Intel Xeon).", "structure search with the learned potential PET-MAD (180 atoms): 908 s on 16 vCPUs (AMD EPYC).", "r²SCAN relaxation of a contact's cell in our DFT code (180 atoms): 170 s on 16 vCPUs (AMD EPYC).", "r²SCAN single point of a contact's cell in our DFT code (180 atoms): 117 s on 32 vCPUs (AMD EPYC).", "r²SCAN single point of the bulk semiconductor in our DFT code (4 atoms): 3 s on 16 vCPUs (AMD EPYC).", "r²SCAN single points of the bulk references in our DFT code, 5 runs (2 to 4 atoms): 5 to 25 s each on 8 vCPUs (AMD EPYC, Intel Xeon).", "r²SCAN single points of the bulk references in our DFT code (1 atoms): 4 s on 16 vCPUs (AMD EPYC)."]}